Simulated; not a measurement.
{"formula": "AgAl3As2Se2", "space_group": "P-4m2", "property": "Seebeck coefficient against doping and temperature", "of": {"carriers": "electrons"}, "method": {"name": "Boltzmann equation at a constant relaxation time, on r²SCAN's bands with spin–orbit coupling", "program": "The DFT code and BoltzTraP2 26.3.1", "known_error": "In our only tests with gaps over 1 eV in r²SCAN, on three oxides and TiCoSb, whose gaps reach 2.2 eV, it fell short of all 14 measured coefficients, typically by a third. Our checks add no k-points between the lines that a note describes, so a value can occasionally be off by several times what they show, above all where many bands cross near an edge, as in a supercell."}, "notes": ["Each mass is that of one parabolic band with as many electrons and the same conductivity or Seebeck coefficient.", "The values without an axis are for grains of all orientations side by side.", "While one sign of carrier conducts, the coefficient depends on how the relaxation time changes with energy, and not on its length. The second set of values has scattering in proportion to the density of states, which in doped crystals missed measurements by more, nearly always falling short, and sometimes had the wrong sign.", "Doping only moves the Fermi level in the static crystal's bands, which is crude at 10²¹ per cm³. Phonon drag and polarons are left out, and whether the crystal can be so doped or so heated isn't calculated.", "The remaining notes are on the crystal's structure and ground state.", "r²SCAN puts Cu's and Ag's filled d levels too high, so such a compound's gap is typically 0.6 to 1.1 eV too narrow, and can close."], "caution": "Some of these results are doubtful; see the notes after them.", "values": {"net_doping_per_cm3": [1e+18, 1e+19, 1e+20, 1e+21], "seebeck_coefficient_microvolt_per_K": {"300 K": [-270, -114, -73, null], "600 K": [-412, -238, -137, null], "900 K": [-529, -341, -198, -105]}, "seebeck_coefficient_with_scattering_by_density_of_states_microvolt_per_K": {"300 K": [-216, -52, -1, null], "600 K": [-306, -120, -3, null], "900 K": [-382, -190, -41, -17]}, "seebeck_coefficient_by_axis_microvolt_per_K": {"a": {"300 K": [-273, -120, -76, null], "600 K": [-424, -250, -139, null], "900 K": [-538, -349, -199, -106]}, "c": {"300 K": [-264, -96, -46, null], "600 K": [-374, -194, -124, null], "900 K": [-493, -308, -194, -97]}}, "conductivity_over_relaxation_time_1e18_per_ohm_m_s": {"300 K": [0.16, 1.4, 7.9, null], "600 K": [0.12, 1.1, 7.5, null], "900 K": [0.089, 0.85, 7.0, 52]}, "conductivity_over_relaxation_time_by_axis_1e18_per_ohm_m_s": {"a": {"300 K": [0.17, 1.5, 10, null], "600 K": [0.13, 1.3, 9.6, null], "900 K": [0.11, 1.0, 8.8, 64]}, "c": {"300 K": [0.13, 1.1, 2.9, null], "600 K": [0.084, 0.72, 3.3, null], "900 K": [0.053, 0.49, 3.4, 29]}}, "undoped_seebeck_coefficient_microvolt_per_K": {"900 K": -640}, "undoped_seebeck_coefficient_with_scattering_by_density_of_states_microvolt_per_K": {"900 K": -864}, "undoped_seebeck_coefficient_by_axis_microvolt_per_K": {"a": {"900 K": -605}, "c": {"900 K": -797}}, "undoped_conductivity_over_relaxation_time_1e18_per_ohm_m_s": {"900 K": 0.00033}, "undoped_conductivity_over_relaxation_time_by_axis_1e18_per_ohm_m_s": {"a": {"900 K": 0.00041}, "c": {"900 K": 0.00018}}, "undoped_carriers_of_each_sign_per_cm3": {"900 K": 3100000000000000.0}, "fermi_level_above_the_conduction_band_bottom_eV": {"300 K": [-0.01, 0.08, 0.23, null], "600 K": [-0.1, 0.03, 0.21, null], "900 K": [-0.23, -0.05, 0.16, 0.48]}, "conductivity_mass_in_electron_masses": {"300 K": [0.18, 0.2, 0.36, null], "600 K": [0.24, 0.26, 0.37, null], "900 K": [0.32, 0.33, 0.4, 0.54]}, "seebeck_mass_in_electron_masses": {"300 K": [0.17, 0.2, 0.54, null], "600 K": [0.27, 0.31, 0.58, null], "900 K": [0.44, 0.47, 0.68, 1.3]}, "highest_power_factor_over_relaxation_time_1e10_W_per_m_K2_s": {"300 K": 6.6, "600 K": 28, "900 K": 57}, "doping_at_that_power_factor_per_cm3": {"300 K": 9e+20, "600 K": 9e+20, "900 K": 1e+21}, "seebeck_coefficient_at_that_power_factor_microvolt_per_K": {"300 K": -37, "600 K": -75, "900 K": -105}, "with_a_coefficient_of_at_least_100_microvolt_per_K": {"highest_power_factor_over_relaxation_time_1e10_W_per_m_K2_s": {"300 K": 1.9, "600 K": 20}, "doping_at_that_power_factor_per_cm3": {"300 K": 1e+19, "600 K": 3e+20}, "seebeck_coefficient_at_that_power_factor_microvolt_per_K": {"300 K": -101, "600 K": -101}}, "gap_of_these_bands_eV": 1.6}, "structure": {"cell": {"a": 3.989, "c": 11.963}, "sites": [["Ag", "1a", 0, 0, 0], ["Al", "1d", 0, 0, 0.5], ["Al", "2f", 0.5, 0.5, 0.2622], ["As", "2g", 0, 0.5, 0.3806], ["Se", "2g", 0, 0.5, 0.8536]], "relaxed_in": "r²SCAN", "starting_structure": "a calculated one, made by putting other elements into a structure from the Materials Project or the Crystallography Open Database and relaxing it with the learned potential PET-OMat"}, "ground_state": {"method": "r²SCAN", "program": "dft", "energy_above_hull_meV_per_atom": 18, "magnetic_order": "none"}, "notes_on_the_results": {"notes": ["The bands have a gap of 1.60 eV, against a gap of 1.66 eV without spin–orbit coupling.", "Within 0.3 eV of their bottom, the conduction bands have minima at Γ (one valley), at Z (one valley, 0.16 eV higher), at Γ (one valley, 0.20 eV higher) and at M (one valley, with one spin, 0.30 eV higher). Valleys with a barrier of under 15 meV between them count as one. Where the coupling parts the spins, a valley that is named for a point may lie beside it. Where two bands cross, the interpolation can make the crossing look like a valley.", "The sums count the calculated bands' states within 1.2 eV of the band edges, with BoltzTraP2's limit on the Fermi function's argument (fd._FD_XMAX) set to 60. For the second set, our script finds the mean squared velocity at each energy in bins of 0.005 meV, on up to eight randomly shifted k-meshes.", "BoltzTraP2 interpolated the bands from 681 k-points that symmetry leaves distinct, and misses further points near the edges by about 1 meV. The crystal's lattice planes lie up to 12.0 Å apart, so each k-point near a band edge was put on a line of 16 across the zone, at right angles to those planes. As a check, the sums were repeated with lines of half as many, and with a Fourier series that is smoother from one line to the next, each time with other random shifts. That changes the given tables of Seebeck coefficients and conductivities by 5% or less, with a coefficient's size taken as at least 86 μV/K and at most 500.", "The undoped values hang on the gap, and the coefficient above all on the assumption that electrons and holes have the same relaxation time. At 900 K they hold only for a perfect crystal, since a real one's defects can outnumber so few carriers. At 300 and 600 K so few carriers cross the gap that they aren't given.", "A null Seebeck coefficient at one doping is where the Fermi level would lie over 0.5 eV beyond the gap, which wasn't calculated.", "The highest power factor is sought among the dopings of 10¹⁷ to 10²¹ per cm³ that give the coefficient the carriers' own sign, and leave the Fermi level within 0.5 eV of the gap. At 300, 600 and 900 K it is still rising at one of those limits. At 300 and 600 K its coefficient is under 100 μV/K in size, so the carriers' own conduction of heat would leave a poor thermoelectric."]}, "run_times": {"this_property": ["r²SCAN+SOC single point with band energies, 3 runs (8 atoms, 50 k-points): from 17 s (bands at 30 k-points) to 43 s (bands at 103 k-points) on 16 vCPUs (AMD EPYC), summing to 89 s.", "r²SCAN+SOC single point with band energies, 3 runs (8 atoms, 50 k-points): from 19 s (bands at 3 k-points) to 7.7 min (bands at 245 k-points) on 4 vCPUs, summing to 15 min.", "BoltzTraP2, band interpolation and Boltzmann transport, 3 runs (8 atoms, 16 bands): from 29 s to 41 s (both of those: 681 irreducible k-points) on 4 vCPUs (AMD EPYC), summing to 1.7 min.", "BoltzTraP2, band interpolation and search for valleys (8 atoms, 16 bands, 198 irreducible k-points): 15 s on 4 vCPUs (AMD EPYC).", "Together these used 92 vCPU-minutes."]}}